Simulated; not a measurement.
{"formula": "Ca2PN3", "space_group": "Cmce", "property": "surface energy and band edges", "of": {"face": "(0 2 1)", "termination": "Ca, with N at 0.33 Å, Ca (out of CaN) at 1.01 Å, N (out of CaN) at 1.36 Å, P at 1.91 Å, N at 2.26 Å and Ca at 2.58 Å beneath it as cut"}, "method": {"name": "r²SCAN on a slab, with HSE06 for the band edges that are marked so", "program": "dft", "known_error": "In our tests on ten faces, ionisation energies were on average 0.4 eV off in HSE06 and 0.8 in r²SCAN, and up to 1.1 and 1.7 too low (MgO), and seven faces' affinities 0.3 and 0.4 eV off on average, and up to 0.9 and 1.2; the surface energy is untested."}, "notes": ["Those differ slightly, which adds to the error of any difference between the runs, and can by itself fail a check.", "The band edges are the crystal's own, and leave out the face's states in the gap.", "The cut isn't flat, but goes round some atoms.", "The cut breaks 21.8 Ca–N (2.42 to 2.51 Å) and 3.1 Ca–P (2.91 Å) bonds per nm², for the two new faces together.", "The slab is bare and stoichiometric. A learned potential (PET-OMat) chose its cut and starting positions, from which r²SCAN relaxed it, with its middle held. A reconstruction may have been missed.", "The remaining notes are on the crystal's structure and ground state.", "The gap in r²SCAN is typically 20 to 30% too narrow, by our tests."], "caution": "Some of these results are doubtful; see the notes after them.", "values": {"surface_energy_J_per_m2": 1.51, "ionisation_energy_eV": 2.64, "electron_affinity_eV": -0.45, "ionisation_energy_hse06_eV": 3.05, "electron_affinity_hse06_eV": -0.84, "gap_at_face_eV": 1.76, "empty_surface_states_below_conduction_bottom_eV": 1.33, "tensile_surface_stress_averaged_over_directions_N_per_m": 1.1, "outer_atoms_move_out_from_slab_middle_A": {"Ca": -0.12}}, "structure": {"cell": {"a": 5.188, "b": 10.301, "c": 11.251}, "sites": [["Ca", "8f", 0, 0.0524, 0.1424], ["Ca", "8f", 0, 0.1377, 0.5741], ["P", "8f", 0, 0.2445, 0.3349], ["N", "8e", 0.25, 0.2887, 0.25], ["N", "8f", 0, 0.0888, 0.3597], ["N", "8f", 0, 0.1603, 0.9496]], "relaxed_in": "r²SCAN", "starting_structure": "a calculated one from the Materials Project", "slab": {"atoms": 120, "thickness_A": 23.4, "surface_cell": {"a": 5.19, "b": 12.64, "gamma": 78.2}}}, "ground_state": {"method": "r²SCAN", "program": "dft", "energy_above_hull_meV_per_atom": 0, "magnetic_order": "none"}, "notes_on_the_results": {"notes": ["The lowest of the face's empty states lies only 0.88 eV under the vacuum level, and so may reach well outside the face."]}, "run_times": {"this_property": ["The learned potential PET-OMat, first guess at the structure, which DFT may not use (24 atoms): 8 s on 4 vCPUs (Intel Xeon).", "The learned potential PET-OMat, screening and relaxations of candidate slabs, 3 runs (at most 128 atoms): from 46 s (1 face) to 6.9 min (14 faces) on 16 vCPUs (Intel Xeon), summing to 8.9 min.", "r²SCAN relaxation in a fixed cell (48 atoms, 8 k-points, cell with vacuum, 6 steps): 67 s on 4 vCPUs (Intel Xeon 6975P-C).", "r²SCAN relaxation in a fixed cell, 5 runs (cell with vacuum): from 9 s (24 atoms, 16 k-points, 5 steps) to 95 s (120 atoms, 8 k-points, 6 steps) on 16 vCPUs (AMD EPYC), summing to 3.6 min.", "r²SCAN single point, 7 runs: from 7 s (24 atoms, 48 k-points) to 42 s (48 atoms, 8 k-points, cell with vacuum) on 4 vCPUs, summing to 2.2 min.", "r²SCAN single point, 5 runs (cell with vacuum): from 9 s (72 atoms, 3 k-points) to 68 s (120 atoms, 8 k-points) on 16 vCPUs (AMD EPYC), summing to 2.4 min.", "r²SCAN single point with band energies, 3 runs (cell with vacuum): from 37 s (48 atoms, 16 k-points, bands at 24 k-points) to 2.5 min (120 atoms, 8 k-points, bands at 18 k-points) on 16 vCPUs (AMD EPYC), summing to 4.2 min.", "r²SCAN single point with band energies (24 atoms, 24 k-points, bands at 1 k-point): 8 s on 4 vCPUs (AMD EPYC).", "HSE06 single point (24 atoms, 24 k-points): 17 s on 16 vCPUs (AMD EPYC).", "HSE06 single point, 3 runs (cell with vacuum): from 84 s (24 atoms, 9 k-points) to 29 min (72 atoms, 3 k-points) on 16 vCPUs (AMD EPYC), summing to 39 min.", "Together these used 16 vCPU-hours.", "These runs were for 3 cuts of its faces together."]}}